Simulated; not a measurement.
{"formula": "Cs2NaNiCl6", "space_group": "P-3m1", "property": "band gap", "method": {"name": "HSE06, without phonons or spin–orbit coupling", "program": "The DFT code, with its own PAW data", "known_error": "In our tests on 44 magnetic insulators of 3d metals, HSE06 missed the measured gap, mostly an edge of absorption, by 0.7 eV on average, and was usually too wide."}, "notes": ["HSE06 can hold up moments and open a false gap in a compound that is really a metal, as many with one d electron or a mixed valence are.", "The remaining notes are on the crystal's structure and ground state.", "r²SCAN+U+rVV10 can choose the wrong magnetic order, or give one to a crystal that really has none."], "caution": "The crystal's structure or ground state is in some doubt; see the notes after the results.", "values": {"band_gap_eV": 0.23, "gap_type": null, "least_direct_gap_eV": null, "sizes_of_the_largest_moments_within_atomic_spheres_μB": {"Ni": 1.28}}, "structure": {"cell": {"a": 7.039, "c": 6.343}, "sites": [["Cs", "2d", "1/3", "2/3", 0.2515], ["Na", "1a", 0, 0, 0], ["Ni", "1b", 0, 0, 0.5], ["Cl", "6i", 0.1597, 0.8403, 0.7115]], "relaxed_in": "r²SCAN+U+rVV10 (U = 2.4 eV on Ni)", "starting_structure": "a calculated one, made by putting other elements into a structure from the Materials Project or the Crystallography Open Database and relaxing it with the learned potential PET-OMat"}, "ground_state": {"method": "r²SCAN+U+rVV10", "program": "dft", "energy_above_hull_meV_per_atom": 68, "band_gap_eV": 0.0, "magnetic_order": "ferromagnetic", "kind_of_order_is_decided_in_this_method": false}, "notes_on_the_results": {"notes": ["By itself the majority spin has a gap of 0.23 eV, and the minority spin one of 3.35.", "The band edges were sought over the whole zone, but the least direct gap wasn't.", "HSE06's state is the lowest that the DFT code found in a search among other orbitals, spin states and valences, in the ground state's cell and magnetic order.", "It lies 2.8 meV per atom below the state that HSE06 reaches without a search, which has no gap.", "That search began from the moments of a lower state that a first one had met.", "Its electrons have less symmetry than the structure, which wasn't relaxed in that state.", "A distortion would probably widen the gap.", "The DFT code warns that a still lower state of the electrons may exist.", "The search can miss a lower state, and doesn't try orders of the charges or orbitals that need a larger cell.", "The gap is from a k-mesh of 80 points, and is 2% narrower on one of 252.", "The remaining notes are on the crystal's structure and ground state.", "The magnetic order is undecided, since the lowest states are too close to rank with confidence.", "The crystal comes out as a metal with its U, which suits insulators: a U favours moments, and an order of charges or orbitals that would open a gap can be missed."]}, "run_times": {"this_property": ["HSE06 single point (10 atoms, 80 k-points, spin-polarised): 25 s on 16 vCPUs (Intel Xeon).", "HSE06 first search for a lower state of the electrons (10 atoms, 80 k-points, spin-polarised): 5.3 min on 16 vCPUs (Intel Xeon).", "HSE06 single point from a lower state's moments (10 atoms, 80 k-points, spin-polarised): 56 s on 16 vCPUs (Intel Xeon).", "HSE06 search for a lower state of the electrons (10 atoms, 80 k-points, spin-polarised): 4.0 min on 16 vCPUs (Intel Xeon).", "HSE06 single point with a search for the band edges (10 atoms, 80 k-points, spin-polarised): 21 s on 16 vCPUs (Intel Xeon).", "HSE06 single point with a search for the band edges, on a denser k-mesh (10 atoms, 252 k-points, spin-polarised): 66 s on 16 vCPUs (Intel Xeon).", "Together these used 3.2 vCPU-hours."]}}